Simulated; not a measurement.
{"material": "amorphous Zr₀.₉Al₀.₁O₁.₆₇N₀.₁₉ on Si", "family": "amorphous insulators on silicon, germanium and other cubic channels", "design": {"channel": "Si", "host": "Zr", "guest": "Al", "share": 0.1, "nitrogen": 0.1}, "what": "one cell of amorphous Zr₀.₉Al₀.₁O₁.₆₇N₀.₁₉", "formula": "Al4Zr32N6O61", "method": "Quenched from the melt with the learned potential PET-MAD, which also gave the vibrations, and relaxed with its cell in r²SCAN (our DFT code). The gap with vibrations is from one snapshot, so its difference from the gap at rest is noisy. A gap is at Γ. It passes over one filled level for every 20 anions, and up to as many empty ones that are spread over fewer than ten atoms. The optical permittivity is from r²SCAN in VASP.", "check_against_measurements": {"summary": "This method failed its check, against internal photoemission from one group on 12 channels and photoemission from seven groups on silicon. Between channels, a change in the insulator's conduction edge over the channel's valence edge was 0.68 eV off (root mean square), where 0.5 was allowed and predicting no change gives 0.70. A change of insulator was 0.69 eV off for electrons, against 0.64, and 0.87 for holes, against 0.92. Without silica, both were about twice as far off as predicting no change. Against internal photoemission, the conduction edges of insulators other than silica lay 0.5 eV too low on silicon, on average, and 0.5 eV too high on germanium. Barriers for holes were 0.7 eV too high on average, and Al₂O₃'s and HfO₂'s on silicon 0.9 to 2.3 eV too high. Nine of the alloy channels weren't compared, SiGe among them. The channel's gap, which the barrier for electrons subtracts, is unchecked, as are the density, the permittivity and the bonds.", "properties": {}}, "caveats": ["By our own rule, a cell is partly crystallised if its cations' strongest Bragg peak is over half a perfect crystal's. Glassy ones have 0.15 to 0.4 of it, and some lie between.", "The hybrid's gaps of these glasses can miss those of real films by about 2 eV either way. Silica's is 9.9 eV against a measured 8.9 (Afanas'ev and Stesmans, 2000)."], "quench_ps": 13.8, "partly_crystallised": false, "density_g_cm3": 5.065, "optical_permittivity_zz": 4.684, "gap_ev": {"r2scan": 3.63, "hse06": 4.571, "dielectric_dependent_pbe0": 5.013, "dielectric_dependent_pbe0_with_vibrations": 4.84}, "cations": {"Al": {"anions_around": 4.25, "median_bond_angstrom": 1.825}, "Zr": {"anions_around": 6.625, "median_bond_angstrom": 2.146}}, "largest_force_left_ev_angstrom": 0.018, "structure_from_learned_potential": {"lattice_angstrom": [[11.023, 0.0, 0.0], [0.0, 11.023, 0.0], [0.0, 0.0, 11.023]], "sites_fractional": [["O", 0.2883, 0.3505, 0.8511], ["O", 0.4051, 0.7478, 0.571], ["O", 0.6976, 0.648, 0.4471], ["Zr", 0.2734, 0.9383, 0.0501], ["O", 0.8339, 0.3867, 0.3382], ["O", 0.2235, 0.8912, 0.485], ["Zr", 0.1907, 0.3428, 0.6878], ["O", 0.6705, 0.3987, 0.8714], ["O", 0.9357, 0.0401, 0.8278], ["Zr", 0.2121, 0.2094, 0.2349], ["O", 0.29, 0.5984, 0.2615], ["O", 0.4894, 0.888, 0.3714], ["O", 0.3076, 0.3702, 0.2624], ["Al", 0.4691, 0.1146, 0.052], ["O", 0.3712, 0.7615, 0.8224], ["Zr", 0.3208, 0.7588, 0.3735], ["O", 0.63, 0.6819, 0.7015], ["Zr", 0.0797, 0.906, 0.8476], ["O", 0.4673, 0.9502, 0.0456], ["Zr", 0.4786, 0.3696, 0.8684], ["Zr", 0.5005, 0.8016, 0.1504], ["Zr", 0.0383, 0.6029, 0.6549], ["Zr", 0.2451, 0.6263, 0.8706], ["N", 0.311, 0.8205, 0.1841], ["O", 0.1721, 0.789, 0.9746], ["Zr", 0.7741, 0.7385, 0.6027], ["O", 0.5097, 0.4778, 0.5188], ["O", 0.5019, 0.6598, 0.0421], ["O", 0.4657, 0.3958, 0.0407], ["O", 0.0997, 0.0238, 0.9955], ["Zr", 0.9553, 0.3817, 0.1887], ["O", 0.4009, 0.9925, 0.6058], ["Zr", 0.3833, 0.5714, 0.6059], ["O", 0.9614, 0.0098, 0.5212], ["Zr", 0.7662, 0.9359, 0.8552], ["N", 0.4585, 0.1744, 0.8945], ["O", 0.4376, 0.544, 0.7944], ["Zr", 0.9492, 0.3537, 0.4974], ["Al", 0.79, 0.3649, 0.9735], ["O", 0.0699, 0.5259, 0.2088], ["Al", 0.6195, 0.7731, 0.3719], ["Zr", 0.4493, 0.2864, 0.5193], ["Zr", 0.1858, 0.4849, 0.3647], ["Zr", 0.935, 0.1418, 0.9989], ["O", 0.869, 0.4918, 0.0284], ["Zr", 0.036, 0.8647, 0.4256], ["N", 0.3016, 0.1288, 0.0867], ["O", 0.7169, 0.8661, 0.4607], ["Zr", 0.7735, 0.0332, 0.4975], ["Zr", 0.2614, 0.1688, 0.9009], ["Zr", 0.8962, 0.6441, 0.9217], ["Zr", 0.2999, 0.8609, 0.6801], ["O", 0.9263, 0.9002, 0.2894], ["O", 0.927, 0.819, 0.8605], ["O", 0.1494, 0.0788, 0.3405], ["O", 0.6058, 0.2888, 0.4195], ["O", 0.6969, 0.1145, 0.7818], ["O", 0.0649, 0.2472, 0.1116], ["O", 0.1091, 0.2078, 0.8012], ["O", 0.0133, 0.4086, 0.6718], ["O", 0.7211, 0.7598, 0.9414], ["N", 0.8177, 0.269, 0.106], ["O", 0.248, 0.6207, 0.4823], ["O", 0.565, 0.159, 0.163], ["O", 0.1493, 0.757, 0.7279], ["O", 0.597, 0.4464, 0.2486], ["Zr", 0.5534, 0.7216, 0.8532], ["O", 0.574, 0.9117, 0.8151], ["O", 0.9584, 0.7255, 0.0863], ["O", 0.0689, 0.3265, 0.3384], ["O", 0.5504, 0.2853, 0.6893], ["O", 0.0321, 0.5157, 0.4786], ["O", 0.0986, 0.2255, 0.5548], ["O", 0.3226, 0.2028, 0.6533], ["O", 0.1379, 0.9908, 0.6803], ["O", 0.2883, 0.9831, 0.8537], ["O", 0.1282, 0.7515, 0.3155], ["O", 0.2916, 0.3975, 0.5254], ["O", 0.2195, 0.5324, 0.7034], ["O", 0.7763, 0.4154, 0.5745], ["O", 0.4944, 0.678, 0.3039], ["Zr", 0.6882, 0.2438, 0.248], ["Zr", 0.9975, 0.1172, 0.6752], ["O", 0.866, 0.2709, 0.8636], ["O", 0.6766, 0.8085, 0.2202], ["O", 0.8697, 0.6233, 0.728], ["N", 0.3783, 0.145, 0.4121], ["Zr", 0.7369, 0.2934, 0.7207], ["O", 0.9611, 0.7418, 0.5407], ["Zr", 0.6705, 0.4674, 0.4235], ["Zr", 0.5217, 0.0796, 0.743], ["Zr", 0.4377, 0.5066, 0.1755], ["Al", 0.4792, 0.019, 0.4607], ["N", 0.8201, 0.0003, 0.0331], ["O", 0.5981, 0.0808, 0.5509], ["O", 0.0594, 0.589, 0.8668], ["O", 0.264, 0.5717, 0.0374], ["Zr", 0.8384, 0.8559, 0.1446], ["O", 0.8494, 0.1993, 0.5969], ["O", 0.7897, 0.9056, 0.6723], ["Zr", 0.1509, 0.682, 0.142], ["Zr", 0.2316, 0.0868, 0.5081], ["O", 0.7691, 0.1122, 0.3403]]}, "structure_after_r2scan": {"lattice_angstrom": [[10.954, 0.318, -0.06], [0.318, 11.29, 0.007], [-0.06, 0.007, 10.845]], "sites_fractional": [["O", 0.28, 0.3365, 0.8565], ["O", 0.3965, 0.7299, 0.5661], ["O", 0.6965, 0.6478, 0.4644], ["Zr", 0.2775, 0.9354, 0.0576], ["O", 0.8318, 0.3888, 0.3311], ["O", 0.22, 0.8881, 0.4832], ["Zr", 0.1875, 0.3349, 0.6908], ["O", 0.6588, 0.3913, 0.8652], ["O", 0.9382, 0.0433, 0.8275], ["Zr", 0.2255, 0.2043, 0.2438], ["O", 0.2856, 0.5947, 0.2743], ["O", 0.4807, 0.88, 0.3726], ["O", 0.3159, 0.3693, 0.2694], ["Al", 0.4759, 0.1009, 0.0531], ["O", 0.3849, 0.7534, 0.8188], ["Zr", 0.3159, 0.754, 0.3733], ["O", 0.6584, 0.6864, 0.7339], ["Zr", 0.0833, 0.9062, 0.8489], ["O", 0.4741, 0.9382, 0.0502], ["Zr", 0.47, 0.3584, 0.8702], ["Zr", 0.5063, 0.7887, 0.1575], ["Zr", 0.0485, 0.5977, 0.6226], ["Zr", 0.2582, 0.6287, 0.8714], ["N", 0.3159, 0.8137, 0.1884], ["O", 0.1814, 0.7969, 0.9794], ["Zr", 0.7808, 0.7452, 0.6125], ["O", 0.4954, 0.4762, 0.5077], ["O", 0.5241, 0.6659, 0.0318], ["O", 0.4628, 0.3837, 0.0452], ["O", 0.1072, 0.0288, 0.9944], ["Zr", 0.9565, 0.3838, 0.1798], ["O", 0.4026, 0.9827, 0.5985], ["Zr", 0.3665, 0.5597, 0.6062], ["O", 0.9634, 0.0092, 0.5229], ["Zr", 0.7723, 0.9512, 0.8576], ["N", 0.457, 0.1656, 0.8952], ["O", 0.4183, 0.5228, 0.7869], ["Zr", 0.9425, 0.35, 0.49], ["Al", 0.7889, 0.3733, 0.9608], ["O", 0.0737, 0.5225, 0.1989], ["Al", 0.6164, 0.7704, 0.3845], ["Zr", 0.4475, 0.2821, 0.504], ["Zr", 0.1763, 0.4828, 0.3633], ["Zr", 0.9395, 0.1486, 0.9967], ["O", 0.8641, 0.4969, 0.0142], ["Zr", 0.0317, 0.8641, 0.4221], ["N", 0.3084, 0.1211, 0.0931], ["O", 0.7012, 0.8679, 0.4752], ["Zr", 0.7778, 0.0284, 0.4822], ["Zr", 0.2588, 0.159, 0.9051], ["Zr", 0.9112, 0.6526, 0.9299], ["Zr", 0.3038, 0.8571, 0.6803], ["O", 0.8925, 0.9099, 0.3123], ["O", 0.9328, 0.8251, 0.8663], ["O", 0.1466, 0.0788, 0.337], ["O", 0.6011, 0.2955, 0.4105], ["O", 0.6944, 0.1189, 0.773], ["O", 0.0685, 0.2498, 0.106], ["O", 0.1053, 0.2061, 0.8003], ["O", 0.0149, 0.412, 0.656], ["O", 0.7295, 0.7955, 0.9688], ["N", 0.8197, 0.2799, 0.0971], ["O", 0.2124, 0.6207, 0.4949], ["O", 0.5757, 0.1518, 0.1584], ["O", 0.159, 0.7556, 0.7345], ["O", 0.6012, 0.4462, 0.2404], ["Zr", 0.5682, 0.7534, 0.8699], ["O", 0.5787, 0.9268, 0.8112], ["O", 0.9556, 0.7377, 0.0998], ["O", 0.074, 0.3268, 0.3348], ["O", 0.5384, 0.2846, 0.682], ["O", 0.0095, 0.5152, 0.4575], ["O", 0.0961, 0.2192, 0.5535], ["O", 0.3255, 0.1934, 0.6494], ["O", 0.1413, 0.9904, 0.6809], ["O", 0.2931, 0.9754, 0.8542], ["O", 0.1215, 0.7601, 0.3017], ["O", 0.2819, 0.3963, 0.5287], ["O", 0.2029, 0.5261, 0.717], ["O", 0.7678, 0.4123, 0.5692], ["O", 0.4985, 0.6702, 0.3107], ["Zr", 0.6871, 0.2529, 0.2375], ["Zr", 0.994, 0.1189, 0.6738], ["O", 0.865, 0.2742, 0.8513], ["O", 0.6768, 0.8059, 0.2335], ["O", 0.9026, 0.6317, 0.7337], ["N", 0.3686, 0.1427, 0.4011], ["Zr", 0.7269, 0.2908, 0.7119], ["O", 0.9595, 0.7453, 0.5319], ["Zr", 0.6604, 0.4758, 0.4196], ["Zr", 0.5158, 0.0863, 0.7317], ["Zr", 0.4275, 0.4952, 0.1784], ["Al", 0.4771, 0.0143, 0.4529], ["N", 0.828, 0.0141, 0.0372], ["O", 0.5915, 0.088, 0.5344], ["O", 0.0835, 0.6018, 0.9374], ["O", 0.2974, 0.5801, 0.0447], ["Zr", 0.8269, 0.8655, 0.1456], ["O", 0.8452, 0.1982, 0.5871], ["O", 0.7993, 0.9087, 0.6747], ["Zr", 0.1491, 0.6762, 0.1335], ["Zr", 0.2273, 0.0794, 0.507], ["O", 0.7758, 0.1285, 0.3384]]}, "run_times": ["r²SCAN and HSE06 on the channel's crystal in our DFT code (8 atoms): 26 s on 16 vCPUs (Intel Xeon).", "melt, quench and vibrations of the glass with PET-MAD, 6 runs (103 atoms): 1,138 to 2,050 s each on 4 vCPUs (AMD EPYC, Intel Xeon).", "r²SCAN relaxation of the glass in our DFT code, 6 runs (103 atoms): 181 to 484 s each on 16 vCPUs (AMD EPYC, Intel Xeon).", "levels of the glass in our DFT code, once with HSE06 and twice with dielectric-dependent PBE0, 6 runs (103 atoms): 314 to 489 s each on 16 vCPUs (Intel Xeon).", "melt and quench of the insulator on the channel with PET-MAD, 10 runs (217 atoms): 879 to 1,432 s each on 16 vCPUs (AMD EPYC).", "r²SCAN relaxation of the stack in our DFT code, 10 runs (217 atoms): 116 to 208 s each on 16 vCPUs (AMD EPYC, Intel Xeon)."]}